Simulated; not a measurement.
{"material": "amorphous SiO₂/largely crystalline HfO₂ with an oxide layer of 50% Ge and 50% La", "family": "dipole layers between amorphous silica and largely crystalline hafnia", "design": {"dopant": "Ge", "codopant": "La", "share": 50}, "added_cations_1e14_per_cm2": {"Ge": 3.63, "La": 3.63}, "method": "Learned potentials made this structure. NEP89 quenched the two films, and PET-MAD relaxed them, and then, with every mass set to 25 u, melted the middle of the stack at 5000 K, held it at 3200 K for 4.5 ps, cooled it to 1400 K in 9 ps and then to 100 K, and relaxed it. r²SCAN at 500 eV (PAW, Γ point, dipole correction) then relaxed it for up to 12 steps, towards 0.12 eV/Å. Atoms tagged 0 stayed where the potentials put them, and those tagged 2 moved as one body. The undoped stacks' and crystalline oxides' values were calculated beforehand in the DFT code, with the same PAW files. A threshold shift is the vacuum step of a blank, which is the same stack with a layer of HfO₂, less this stack's.", "check_against_measurements": "This method missed its check: for six elements, differences between mean shifts were 0.32 V off, where 0.25 was allowed and predicting no change gives 0.44. That supports a large change's direction, and not its size. The other quantities are unchecked. No measured shift was compared for Ge.", "limits": "There is no silicon channel, gate metal or fixed charge, and the layer was put at the interface by hand. The potentials have no explicit long-range electrostatics. PET-MAD's energies favour large dipoles more than r²SCAN's do, so it probably exaggerates differences between layers. The slab's free faces can set its gap. The melt's height is fixed by an assumed volume for each oxide, which the added thickness mostly repeats.", "note": "This is one small glass. Its step scatters from glass to glass by 0.6 to 1.2 V, depending on the layer, so only the mean of many is a prediction. A state's shares are as the DFT code divides it among the atoms, and another division would give other shares.", "zero_of_the_shifts": "The blank only adds HfO₂ to HfO₂, which should shift nothing, yet its vacuum step lies 0.26 ± 0.05 V from that of the stack with no layer, for an unknown cause. So the zero of these shifts is unsure by about that much, and those from the blank were mostly more negative than the measured ones.", "threshold_shift_of_all_cells_V": {"mean": -0.325, "standard_error": 0.071, "cells": 128, "mean_from_the_stack_with_no_layer": -0.06}, "r2SCAN": {"vacuum_step_hafnia_less_silica_eV": -0.471, "slab_gap_eV": 4.178, "highest_filled_state_shares": {"O": 0.93, "Si": 0.0, "Hf": 0.06, "Ge": 0.0, "La": 0.0}, "lowest_empty_state_shares": {"O": 0.58, "Si": 0.03, "Hf": 0.18, "Ge": 0.11, "La": 0.1}, "threshold_shift_V": -0.674, "largest_force_left_eV_per_angstrom": 0.288, "dopants": {"Ge": {"effective_coordination_number": 4.41, "oxygen_bond_angstrom": 1.793, "share_of_its_oxygens_on_Si": 0.06, "share_of_its_oxygens_on_Hf": 0.75}, "La": {"effective_coordination_number": 5.3, "oxygen_bond_angstrom": 2.435, "share_of_its_oxygens_on_Si": 0.33, "share_of_its_oxygens_on_Hf": 0.56}}, "Si_O_Si_bridges": 45, "oxygens_on_one_Si": 6, "O_O_bonds": 0}, "structure_from_the_learned_potentials": {"cell_angstrom": [10.5, 10.5, 29.0], "elements": "O O O O O O O O O Si O O Si Si O Si Si Si O O O O O O O Si O O O O O Si O O O O O O O O O O Si Si Si O Si O O O Si O O O Si Si O O Si Si Si O Si O Si Si O O Si O Si Si O Hf O O Hf Hf Hf O O Hf Hf O O O O Hf O O O O Hf Hf Hf Hf Hf O O O O Hf Hf O O O Hf O Hf O O O Hf Hf O O Hf O O Hf O Hf O O O Hf Hf O O O O O O Hf O O O O O O O O O O Ge O O Ge O La O O Ge O O La Ge La O O La O O O O O", "tags": "0110111011010100010100100010011100100001110011011111110100010000010011112111221212211112112211111122211222221222112122222212122111112212221211111111111111111111111111", "positions_angstrom": [[2.528, 2.356, 7.68], [4.679, 1.955, 10.602], [9.535, 10.12, 13.854], [9.384, 2.866, 5.407], [2.572, 3.062, 11.898], [8.499, 4.91, 12.516], [9.85, 1.992, 14.726], [5.701, 1.542, 8.065], [4.922, 3.674, 12.679], [2.438, 8.607, 9.419], [9.777, 0.232, 5.677], [2.182, 7.909, 10.903], [1.121, 2.605, 8.454], [9.791, 1.148, 13.384], [4.651, 5.591, 5.137], [5.046, 5.304, 8.292], [5.757, 1.38, 6.452], [10.238, 9.74, 9.529], [10.267, 6.33, 7.493], [8.567, 1.7, 12.45], [6.161, 8.542, 7.795], [0.676, 4.146, 8.297], [6.01, 8.179, 12.815], [8.3, 8.687, 6.125], [2.06, 7.514, 8.278], [2.782, 2.344, 6.061], [3.922, 1.222, 13.175], [6.246, 7.569, 5.352], [6.214, 5.723, 7.26], [10.177, 8.266, 10.219], [1.385, 9.876, 9.336], [9.614, 4.928, 11.39], [2.756, 3.814, 5.373], [6.211, 10.37, 5.978], [7.268, 2.074, 10.103], [10.495, 1.789, 7.612], [9.468, 9.701, 8.131], [2.093, 6.323, 5.968], [4.251, 1.66, 5.839], [4.012, 9.008, 9.341], [1.227, 2.02, 9.94], [6.507, 8.217, 10.294], [6.706, 8.83, 6.298], [8.045, 3.649, 5.994], [0.629, 7.587, 11.344], [6.983, 10.387, 11.533], [3.29, 5.213, 5.956], [8.484, 8.345, 12.186], [0.715, 1.232, 12.509], [4.821, 6.589, 9.235], [4.119, 2.441, 12.089], [5.549, 3.987, 9.13], [9.39, 0.324, 10.412], [9.091, 7.579, 14.638], [1.117, 7.121, 7.007], [8.035, 1.014, 11.052], [1.428, 1.684, 5.412], [7.371, 4.934, 5.165], [9.78, 4.975, 8.259], [1.134, 2.488, 11.482], [6.162, 5.963, 5.654], [6.855, 2.518, 6.017], [9.676, 9.382, 6.56], [8.59, 4.231, 7.433], [10.389, 1.69, 5.981], [5.388, 8.117, 9.144], [3.717, 4.89, 7.486], [0.492, 8.458, 6.315], [7.001, 8.776, 11.716], [9.22, 5.115, 9.786], [5.767, 2.401, 9.466], [9.476, 8.545, 13.45], [3.534, 9.245, 23.863], [1.731, 6.757, 16.063], [3.298, 2.786, 19.219], [5.575, 0.768, 17.761], [1.785, 2.845, 23.432], [1.785, 8.094, 23.43], [8.36, 7.113, 16.452], [7.037, 6.804, 23.799], [1.936, 5.391, 18.073], [3.534, 5.43, 22.332], [5.285, 8.093, 23.431], [6.876, 1.983, 15.596], [3.903, 8.192, 14.125], [2.093, 2.551, 15.953], [8.68, 3.703, 19.107], [0.038, 0.18, 22.332], [8.586, 6.262, 18.436], [10.373, 6.455, 16.835], [0.033, 3.995, 23.856], [5.284, 9.56, 22.043], [1.758, 1.402, 19.62], [6.946, 4.706, 18.64], [5.411, 7.372, 19.855], [8.874, 7.545, 19.944], [10.281, 4.844, 18.279], [6.121, 3.143, 19.467], [0.036, 6.806, 23.799], [3.536, 1.555, 23.805], [1.786, 4.309, 22.041], [7.192, 0.298, 16.708], [0.314, 2.18, 16.607], [8.787, 9.564, 22.039], [1.787, 1.582, 21.851], [8.788, 6.835, 21.845], [8.785, 2.843, 23.425], [0.036, 9.247, 23.857], [8.792, 1.712, 19.603], [7.032, 3.994, 23.852], [5.282, 1.581, 21.845], [7.036, 1.554, 23.796], [5.258, 1.431, 19.645], [1.868, 7.233, 19.688], [5.285, 6.832, 21.847], [8.014, 8.899, 17.074], [5.283, 2.844, 23.426], [8.784, 4.312, 22.038], [8.79, 1.584, 21.843], [0.034, 5.429, 22.33], [1.788, 6.831, 21.847], [7.035, 0.177, 22.33], [6.309, 7.134, 15.44], [3.535, 3.996, 23.858], [9.841, 3.876, 16.529], [7.034, 5.429, 22.33], [3.535, 0.178, 22.336], [0.133, 5.726, 20.147], [1.75, 5.957, 14.304], [7.089, 8.426, 19.926], [3.598, 8.146, 20.056], [7.113, 0.677, 20.142], [1.788, 9.558, 22.039], [8.786, 8.096, 23.427], [1.332, 8.77, 15.547], [3.535, 6.804, 23.802], [0.035, 1.554, 23.802], [5.282, 4.31, 22.036], [3.602, 5.554, 20.071], [7.036, 9.245, 23.856], [10.449, 0.693, 20.218], [3.328, 10.435, 15.908], [1.375, 0.431, 17.802], [6.861, 5.771, 20.296], [5.354, 5.722, 16.373], [4.712, 4.261, 17.521], [5.687, 6.506, 18.054], [3.383, 4.46, 18.694], [10.464, 3.547, 11.567], [4.39, 2.154, 15.694], [0.486, 8.365, 12.781], [8.844, 1.152, 17.67], [2.146, 9.625, 16.91], [0.175, 8.327, 19.772], [2.275, 8.118, 17.798], [2.51, 9.901, 13.723], [5.59, 8.467, 14.516], [3.776, 5.62, 13.537], [6.168, 9.958, 15.12], [0.606, 2.85, 18.636], [7.809, 3.784, 14.565], [7.263, 5.159, 16.574], [0.306, 6.058, 11.559], [5.334, 4.535, 14.999], [3.486, 0.446, 20.167], [3.718, 6.316, 16.005]]}, "structure_after_r2SCAN": {"cell_angstrom": [10.5, 10.5, 29.0], "elements": "O O O O O O O O O Si O O Si Si O Si Si Si O O O O O O O Si O O O O O Si O O O O O O O O O O Si Si Si O Si O O O Si O O O Si Si O O Si Si Si O Si O Si Si O O Si O Si Si O Hf O O Hf Hf Hf O O Hf Hf O O O O Hf O O O O Hf Hf Hf Hf Hf O O O O Hf Hf O O O Hf O Hf O O O Hf Hf O O Hf O O Hf O Hf O O O Hf Hf O O O O O O Hf O O O O O O O O O O Ge O O Ge O La O O Ge O O La Ge La O O La O O O O O", "tags": "0110111011010100010100100010011100100001110011011111110100010000010011112111221212211112112211111122211222221222112122222212122111112212221211111111111111111111111111", "positions_angstrom": [[2.528, 2.356, 7.68], [4.807, 2.083, 10.591], [9.484, 10.355, 13.809], [9.384, 2.866, 5.407], [2.632, 3.176, 11.725], [8.54, 5.094, 12.456], [10.059, 2.27, 14.667], [5.701, 1.542, 8.065], [4.831, 3.632, 12.911], [2.432, 8.648, 9.38], [9.777, 0.232, 5.677], [2.2, 8.018, 10.893], [1.121, 2.605, 8.454], [9.836, 1.37, 13.368], [4.651, 5.591, 5.137], [5.046, 5.304, 8.292], [5.757, 1.38, 6.452], [10.254, 9.789, 9.51], [10.267, 6.33, 7.493], [8.65, 1.883, 12.367], [6.161, 8.542, 7.795], [0.676, 4.146, 8.297], [5.915, 8.618, 12.837], [8.3, 8.687, 6.125], [2.06, 7.514, 8.278], [2.782, 2.344, 6.061], [3.913, 1.212, 12.949], [6.246, 7.569, 5.352], [6.214, 5.723, 7.26], [10.19, 8.304, 10.167], [1.395, 9.924, 9.277], [9.663, 5.053, 11.355], [2.756, 3.814, 5.373], [6.211, 10.37, 5.978], [7.398, 2.213, 9.982], [10.495, 1.789, 7.612], [9.468, 9.701, 8.131], [2.093, 6.323, 5.968], [4.251, 1.66, 5.839], [3.998, 9.051, 9.272], [1.201, 2.031, 9.933], [6.414, 8.312, 10.336], [6.706, 8.83, 6.298], [8.045, 3.649, 5.994], [0.643, 7.698, 11.327], [6.986, 10.604, 11.394], [3.29, 5.213, 5.956], [8.417, 8.56, 12.119], [0.764, 1.379, 12.487], [4.823, 6.609, 9.216], [4.122, 2.514, 12.018], [5.599, 4.027, 9.107], [9.448, 0.403, 10.38], [9.148, 7.768, 14.505], [1.117, 7.121, 7.007], [8.123, 1.169, 10.99], [1.428, 1.684, 5.412], [7.371, 4.934, 5.165], [9.78, 4.975, 8.259], [1.17, 2.601, 11.438], [6.162, 5.963, 5.654], [6.855, 2.518, 6.017], [9.676, 9.382, 6.56], [8.59, 4.231, 7.433], [10.389, 1.69, 5.981], [5.366, 8.147, 9.136], [3.717, 4.89, 7.486], [0.492, 8.458, 6.315], [6.935, 9.016, 11.685], [9.236, 5.185, 9.768], [5.864, 2.455, 9.424], [9.438, 8.797, 13.352], [3.652, 10.024, 23.729], [1.94, 7.338, 15.997], [3.544, 3.52, 19.242], [5.691, 1.377, 17.652], [1.903, 3.623, 23.298], [1.903, 8.872, 23.296], [8.491, 7.669, 16.385], [7.154, 7.583, 23.665], [2.171, 6.059, 17.969], [3.652, 6.208, 22.198], [5.403, 8.871, 23.297], [7.102, 2.395, 15.378], [3.926, 8.516, 14.332], [2.421, 3.335, 15.59], [9.008, 4.422, 18.972], [0.156, 0.958, 22.198], [8.768, 6.926, 18.339], [10.578, 7.038, 16.725], [0.15, 4.774, 23.722], [5.402, 10.338, 21.909], [1.87, 2.139, 19.488], [7.196, 5.346, 18.577], [5.572, 8.061, 19.689], [9.083, 8.258, 19.788], [10.538, 5.483, 18.132], [6.751, 3.568, 19.367], [0.154, 7.584, 23.665], [3.654, 2.334, 23.671], [1.903, 5.087, 21.907], [7.338, 0.855, 16.651], [0.748, 2.866, 16.355], [8.905, 10.342, 21.905], [1.905, 2.361, 21.717], [8.906, 7.613, 21.711], [8.903, 3.621, 23.291], [0.154, 10.026, 23.723], [8.69, 2.455, 19.518], [7.15, 4.772, 23.718], [5.4, 2.359, 21.711], [7.154, 2.332, 23.662], [5.379, 2.096, 19.507], [2.04, 7.974, 19.565], [5.403, 7.61, 21.713], [8.241, 9.511, 16.833], [5.401, 3.622, 23.292], [8.902, 5.091, 21.904], [8.908, 2.362, 21.709], [0.152, 6.207, 22.196], [1.905, 7.609, 21.713], [7.153, 0.956, 22.196], [6.444, 7.666, 15.414], [3.653, 4.775, 23.724], [10.094, 4.462, 16.308], [7.152, 6.208, 22.196], [3.653, 0.957, 22.202], [0.31, 6.488, 19.982], [1.893, 6.641, 14.189], [7.278, 9.074, 19.708], [3.772, 8.885, 19.878], [7.142, 1.213, 20.093], [1.906, 10.336, 21.905], [8.904, 8.874, 23.293], [1.287, 9.318, 15.469], [3.653, 7.582, 23.668], [0.153, 2.333, 23.668], [5.4, 5.089, 21.902], [3.779, 6.312, 19.959], [7.153, 10.024, 23.722], [10.542, 1.557, 20.064], [3.282, 10.991, 15.626], [1.51, 1.135, 17.609], [6.964, 6.439, 20.177], [5.575, 6.209, 16.321], [5.093, 4.874, 17.647], [5.906, 7.186, 17.904], [3.613, 5.16, 18.621], [10.53, 3.687, 11.535], [4.654, 2.404, 15.217], [0.426, 8.612, 12.658], [8.804, 1.801, 17.666], [2.171, 10.25, 16.734], [0.363, 9.097, 19.586], [2.484, 8.769, 17.617], [2.474, 10.006, 13.514], [5.599, 8.958, 14.557], [3.889, 5.853, 13.639], [6.102, 10.5, 15.093], [1.012, 3.599, 18.329], [8.149, 4.276, 14.655], [7.495, 5.704, 16.532], [0.356, 6.17, 11.549], [5.638, 5.018, 14.939], [3.594, 1.165, 20.036], [3.854, 6.552, 15.966]]}, "run_times": ["melt and quench of 2 cells with the learned potential PET-MAD, 64 runs (166 atoms): 2,904 to 7,029 s each on 4 vCPUs (AMD EPYC, Intel Xeon).", "r²SCAN relaxation, 128 runs (166 atoms): 100 to 1,535 s each on 16 vCPUs (AMD EPYC, Intel Xeon).", "HSE06 single point, 4 runs (166 atoms): 404 to 807 s each on 16 vCPUs (AMD EPYC, Intel Xeon)."]}